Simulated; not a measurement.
{"formula": "Li2AgScF6", "space_group": "R3", "property": "orbital make-up of the electronic states", "method": {"name": "r²SCAN, with Löwdin's projections of the states", "program": "our DFT code", "known_error": "In our tests on 61 crystals, our DFT code and VASP agreed within 0.05 eV on a centre and 1 point on a share nine times in ten, but another choice of orbitals often changes a share by 10 to 60% of itself, and typically moves a centre by 0.1 eV, or by 0.3 for an early metal's d and 0.7 for a metal's p."}, "notes": ["Our DFT code projects the states on free atoms' orbitals, made orthogonal by Löwdin's method, and our own script averages over energy, so counts and shares are approximate.", "A shell's centre is the mean energy of the middle 80% of its filled states, over all its element's atoms, and its marks are the means around their 10% and 90% points. Its count includes its share of the bonds, so a formally empty shell has one too.", "What a shell has below the lowest energy that is counted, as in the 2s bands of N, O and F, is left out, so its count can be short.", "Energies are from the valence-band top, and states are counted down to −12 eV. A shell may have gaps between its marks, so its centre is a mean and needn't be a level. Weight in a distant band can pull a mark far out, and the centre too.", "The shares of the highest filled and the lowest empty state are means over any states that are degenerate with them. Those within 0.3 eV can differ, since a flatter band nearby can outweigh that state.", "The d shell of Sc is wide enough to take in part of the neighbours' states, so its weight in the filled states can be too high.", "The remaining notes are on the crystal's structure and ground state.", "r²SCAN puts Cu's and Ag's filled d levels too high, so such a compound's gap is typically 1 to 2 eV too narrow, and can close."], "caution": "Some of these results are doubtful; see the notes after them.", "values": {"filled_shells": {"Ag 4d": {"electrons_per_atom": 10.0, "centre_eV": -0.52, "lower_mark_eV": -2.3, "upper_mark_eV": -0.1}, "Sc 3d": {"electrons_per_atom": 1.0, "centre_eV": -4.59, "lower_mark_eV": -5.1, "upper_mark_eV": -3.2}, "F 2p": {"electrons_per_atom": 5.7, "centre_eV": -3.87, "lower_mark_eV": -5.0, "upper_mark_eV": -2.9}}, "shares_within_0.3_eV_of_the_valence_band_top_percent": {"Ag 4d": 83, "F 2p": 15, "Sc 3d": 1, "the rest": 1}, "shares_within_0.3_eV_of_the_conduction_band_bottom_percent": {"F 2p": 4, "Sc 3d": 1, "the rest": 95}, "shares_of_the_highest_filled_state_percent": {"Ag 4d": 82, "F 2p": 17, "Sc 3d": 1, "the rest": 1}, "shares_of_the_lowest_empty_state_percent": {"F 2p": 3, "the rest": 97}}, "structure": {"cell": {"a": 5.338, "c": 14.333}, "sites": [["Li", "3a", 0, 0, 0], ["Li", "3a", 0, 0, 0.493], ["Ag", "3a", 0, 0, 0.2241], ["Sc", "3a", 0, 0, 0.7011], ["F", "9b", 0.0093, 0.3407, 0.0954], ["F", "9b", 0.0193, 0.5906, 0.2723]], "relaxed_in": "r²SCAN", "starting_structure": "a calculated one from the Alexandria database"}, "ground_state": {"method": "r²SCAN", "program": "our DFT code", "energy_above_hull_meV_per_atom": 38, "magnetic_order": "none"}, "notes_on_the_results": {"notes": ["The rest of the states lies in shells that aren't named, such as most elements' outer s, or in no orbital, as between the atoms. At the conduction-band bottom it is so large that the named shells are a poor description. Most metals' empty p shells aren't projected on, so their neighbours' counts and shares take in part of that weight."]}, "run_times": {"this_property": ["Our DFT code, r²SCAN single point with density of states (10 atoms, 6×6×6 k-mesh, 13×13×13 k-mesh for the density of states): 10 s on 16 vCPUs (AMD EPYC)."]}}